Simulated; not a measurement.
{"formula": "CaPtAuIn2", "space_group": "P4/nmm", "property": "orbital make-up of the electronic states", "method": {"name": "r²SCAN, with Löwdin's projections of the states", "program": "our DFT code", "known_error": "In our tests on 61 crystals, our DFT code and VASP agreed within 0.05 eV on a centre and 1 point on a share nine times in ten, but another choice of orbitals often changes a share by 10 to 60% of itself, and typically moves a centre by 0.1 eV, or by 0.3 for an early metal's d and 0.7 for a metal's p."}, "notes": ["Our DFT code projects the states on free atoms' orbitals, made orthogonal by Löwdin's method, and our own script averages over energy, so counts and shares are approximate.", "A shell's centre is the mean energy of the middle 80% of its filled states, over all its element's atoms, and its marks are the means around their 10% and 90% points. Its count includes its share of the bonds, so a formally empty shell has one too.", "Energies are from the Fermi level, and states are counted down to −12 eV, or −17 for In 5s and In 5p. A shell may have gaps between its marks, so its centre is a mean and needn't be a level. Weight in a distant band can pull a mark far out, and the centre too.", "Densities of states are of both spins, and are converged to about 5%, except beside narrow peaks and in dips. Those at the Fermi level are averaged over about 0.1 eV, so beside a steep edge they take in its tail.", "The rest of the states lies in shells that aren't named, such as most elements' outer s, or in no orbital, as between the atoms. Most metals' empty p shells aren't projected on, so their neighbours' counts and shares take in part of that weight.", "The empty d shell of Ca is projected on for the shares, and not for the counts.", "The d shell of Ca is wide enough to take in part of the neighbours' states, so its weight at the Fermi level can be too high.", "These states are calculated without spin–orbit coupling, which would split Au 5d, In 5p and Pt 5d."], "structure": {"origin_choice": 2, "cell": {"a": 4.452, "c": 11.607}, "sites": [["Ca", "2c", 0.25, 0.25, 0.2604], ["Pt", "2c", 0.25, 0.25, 0.6359], ["Au", "2a", 0.75, 0.25, 0], ["In", "2b", 0.75, 0.25, 0.5], ["In", "2c", 0.25, 0.25, 0.8607]], "relaxed_in": "r²SCAN", "starting_structure": "a calculated one from the Open Quantum Materials Database"}, "values": {"filled_shells": {"Pt 5d": {"electrons_per_atom": 9.2, "centre_eV": -3.22, "lower_mark_eV": -4.4, "upper_mark_eV": -2.1}, "Au 5d": {"electrons_per_atom": 9.7, "centre_eV": -4.73, "lower_mark_eV": -5.9, "upper_mark_eV": -3.5}, "In 5s": {"electrons_per_atom": 1.3, "centre_eV": -5.86, "lower_mark_eV": -8.5, "upper_mark_eV": -1.3}, "In 5p": {"electrons_per_atom": 2.4, "centre_eV": -3.11, "lower_mark_eV": -6.6, "upper_mark_eV": -0.4}}, "states_at_the_fermi_level_per_eV_per_atom": 0.47, "mean_states_per_eV_per_atom_in_ranges_from_the_fermi_level": {"−1.5 to 0 eV": 0.4, "−0.3 to 0 eV": 0.47, "0 to 0.3 eV": 0.45, "0 to 1.5 eV": 0.41}, "shares_at_the_fermi_level_percent": {"In 5p": 51, "Ca 3d": 18, "Pt 5d": 12, "In 5s": 5, "Au 5d": 4, "the rest": 11}, "states_at_the_fermi_level_per_eV_per_atom_of_its_element": {"Ca 3d": 0.42, "Pt 5d": 0.28, "Au 5d": 0.088, "In 5s": 0.062, "In 5p": 0.6}}, "ground_state": {"method": "r²SCAN", "program": "our DFT code", "energy_above_hull_meV_per_atom": 80, "magnetic_order": "none"}, "notes_on_the_results": {"notes": ["Within 1.5 eV of the Fermi level the density of states, per eV and atom and averaged over about 0.1 eV, is highest (0.47) at the Fermi level. Within 1.5 eV of the Fermi level it is lowest (0.30) at the upper end of that range."]}, "run_times": {"this_property": ["Our DFT code, r²SCAN single point with density of states, 2 runs (10 atoms, 192 k-points, 1,350-point k-mesh for the density of states): 32 to 38 s each on 16 vCPUs (Intel Xeon).", "Of these, the runs added for the analysis of the shells (methods run: r²SCAN) used 10 vCPU-minutes.", "Of these, the runs added for the analysis of the Fermi level (methods run: r²SCAN) used 8.5 vCPU-minutes.", "A calculation may also rest on runs that weren't added for it."]}}